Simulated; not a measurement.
{"formula": "YPdAuZn", "space_group": "R3m", "property": "plasma frequency and Fermi velocity", "method": {"name": "r²SCAN", "program": "The DFT code and BoltzTraP2 26.3.1", "known_error": "In our tests on 28 metals, its plasma frequencies missed the measured ones by 13% in the median and were mostly too high, most of all in the magnets Fe and FeSn, at 1.7 and 2.6 times the measured."}, "notes": ["BoltzTraP2 interpolated the bands from 280 irreducible k-points. The sums over the Fermi surface are at 300 K, without spin–orbit coupling. The plasma frequency is Drude's, unscreened. All electrons are taken to have one mean free path λ, which isn't calculated. Correlations that make electrons heavier are left out."], "values": {"plasma_frequency_eV": 5.78, "rms_fermi_velocity_1e5_m_per_s": 6.92, "resistivity_times_mean_free_path_1e-16_ohm_m2": 11.3, "lowest_plasma_frequency_eV": 3.97, "highest_plasma_frequency_eV": 6.5, "resistivity_times_mean_free_path_along_best_axis_1e-16_ohm_m2": 9.32, "resistivity_times_mean_free_path_along_worst_axis_1e-16_ohm_m2": 19.4}, "structure": {"cell": {"a": 4.444, "c": 13.562}, "sites": [["Y", "3a", 0, 0, 0], ["Pd", "3a", 0, 0, 0.2161], ["Au", "3a", 0, 0, 0.7814], ["Zn", "3a", 0, 0, 0.5134]], "relaxed_in": "r²SCAN", "starting_structure": "a calculated one from the Alexandria database"}, "ground_state": {"method": "r²SCAN", "program": "dft", "energy_above_hull_meV_per_atom": 70, "magnetic_order": "none"}, "notes_on_the_results": {"notes": ["The plasma frequency is 6.50 eV in the ab plane and 3.97 along c, with a root mean square of 5.78. On their own k-mesh, these sums have 0.52 states per eV and atom at the Fermi level.", "The resistivity times λ is 9.32 × 10⁻¹⁶ Ω m² in the ab plane and 19.4 along c, with a harmonic mean of 11.3."]}, "run_times": {"this_property": ["r²SCAN single point with band energies, 3 runs (4 atoms, 675 k-points): from 14 s (bands at 146 k-points) to 26 s (bands at 320 k-points) on 4 vCPUs (AMD EPYC), summing to 62 s.", "BoltzTraP2, band interpolation and Boltzmann transport, 2 runs (4 atoms, 4 bands): 10 s (146 irreducible k-points) and 11 s (280 irreducible k-points) on 4 vCPUs (Intel Xeon).", "Together these used 5.5 vCPU-minutes."]}}